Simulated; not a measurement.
{"formula": "HfMn4Sn", "space_group": "F-43m", "property": "magnetic ground state among collinear orders", "method": {"name": "r²SCAN", "program": "dft", "known_error": "On metals of V to Ni other than oxides and halides in our tests, it told rightly whether a magnet has a net moment or is an antiferromagnet in 82 of 96, made strong magnets' net moments 14% too large on average, and gave moments to 13 of 22 that have no magnetic order. Its competing phases and elements may have used any of our builds. Put on one zero, their energies agreed within 0.13 meV per atom in nine of ten, but about one magnetic run in fifty ended in another state."}, "notes": ["The moments are spins alone, and a site's is that within a sphere whose radius is about 0.4 of its atom's shortest bond.", "The values with spin–orbit coupling rest on a further run, with no atom moved and the spins started along c. All the others leave it out.", "Plain r²SCAN's moments in the antiferromagnetic metals that we tested were about right where the measured ones are large, but 1 to 2 μB too high where those are about 2 μB or less. Plain r²SCAN also gives moments, small or large, to many metals that have no magnetic order.", "r²SCAN's large moments on Mn made several metals' volumes over 5% too large in our tests."], "caution": "Some of these results are doubtful; see the notes after them.", "values": {"magnetic_order": "antiferromagnetic", "kind_of_order_is_decided_in_this_method": true, "net_moment_μB_per_formula_unit": 0.0, "site_moments_μB": {"Mn": [3.14, -3.14]}, "with_spin_orbit": {"sizes_of_spin_moments_μB": {"Mn": 3.13}}, "without_it_on_the_same_k_points": {"sizes_of_spin_moments_μB": {"Mn": 3.13}}, "list_of_orders": [{"order": "the ground state's order (spins opposed in 2/3 of the Mn–Mn pairs at 2.55 Å, none at 2.57 Å and 2/3 at 4.43 Å)", "energy_meV_per_magnetic_atom": -176}, {"order": "spins opposed in 2/3 of the Mn–Mn pairs at 2.55 Å, 2/3 at 2.57 Å and 1/3 at 4.43 Å", "energy_meV_per_magnetic_atom": -79}, {"order": "spins opposed in none of the Mn–Mn pairs at 2.55 Å, 2/3 at 2.57 Å and 2/3 at 4.43 Å", "energy_meV_per_magnetic_atom": -70}, {"order": "spins opposed in 2/3 of the Mn–Mn pairs at 2.55 Å, 2/3 at 2.57 Å and 2/3 at 4.43 Å", "energy_meV_per_magnetic_atom": -52}, {"order": "parallel spins on Mn with Hf opposed", "energy_meV_per_magnetic_atom": 0}]}, "structure": {"cell": {"a": 7.239}, "sites": [["Hf", "4a", 0, 0, 0], ["Mn", "16e", 0.6246, 0.6246, 0.6246], ["Sn", "4c", 0.25, 0.25, 0.25]], "relaxed_in": "r²SCAN", "starting_structure": "a calculated one from the Alexandria database"}, "ground_state": {"method": "r²SCAN", "program": "dft", "energy_above_hull_meV_per_atom": 61}, "notes_on_the_results": {"notes": ["By their coarse meshes of k-points, the list's energies can be several meV off.", "Spins are opposed in 2/3 of the Mn–Mn pairs at 2.55 Å and in none at 2.57 Å. The spins form (100) layers 1.8 Å apart, two up and two down.", "This is the lowest state found from 15 collinear starts. The list's distances and energies, per Mn, are from rougher runs with fewer k-points, on one structure close to the final one. With the two compared states relaxed and with the full k-points, this state lies 95 meV per Mn below the state whose large Mn spins are parallel. The list leaves out further states, from −20 up.", "In its magnetic order, a distortion strains the crystal by up to 1.1% and shifts atoms by up to 0.03 Å, which is averaged out in the structure that is given."]}}